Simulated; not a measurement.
{"formula": "Sr3Pd2As3", "space_group": "Cmcm", "property": "orbital make-up of the electronic states", "method": {"name": "r²SCAN+rVV10, with Löwdin's projections of the states", "program": "our DFT code", "known_error": "In our tests on 61 crystals, our DFT code and VASP agreed within 0.05 eV on a centre and 1 point on a share nine times in ten, but another choice of orbitals often changes a share by 10 to 60% of itself, and typically moves a centre by 0.1 eV, or by 0.3 for an early metal's d and 0.7 for a metal's p."}, "notes": ["Our DFT code projects the states on free atoms' orbitals, made orthogonal by Löwdin's method, and our own script averages over energy, so counts and shares are approximate.", "A shell's centre is the mean energy of the middle 80% of its filled states, over all its element's atoms, and its marks are the means around their 10% and 90% points. Its count includes its share of the bonds, so a formally empty shell has one too.", "Energies are from the Fermi level, and states are counted down to −12 eV, or −17 for As 4s and As 4p. A shell may have gaps between its marks, so its centre is a mean and needn't be a level. Weight in a distant band can pull a mark far out, and the centre too.", "Densities of states are of both spins, and are converged to about 5%, except beside narrow peaks and in dips. Those at the Fermi level are averaged over about 0.1 eV, so beside a steep edge they take in its tail.", "The rest of the states lies in shells that aren't named, such as most elements' outer s, or in no orbital, as between the atoms. Most metals' empty p shells aren't projected on, so their neighbours' counts and shares take in part of that weight.", "The empty d shell of Sr is projected on for the shares, and not for the counts.", "The d shell of Sr is wide enough to take in part of the neighbours' states, so its weight at the Fermi level can be too high."], "structure": {"cell": {"a": 4.333, "b": 11.256, "c": 15.919}, "sites": [["Sr", "4c", 0, 0.0686, 0.25], ["Sr", "8f", 0, 0.3575, 0.0934], ["Pd", "8f", 0, 0.3544, 0.6204], ["As", "4c", 0, 0.7808, 0.25], ["As", "8f", 0, 0.0808, 0.0534]], "relaxed_in": "r²SCAN+rVV10", "starting_structure": "a calculated one from the Alexandria database"}, "values": {"filled_shells": {"Pd 4d": {"electrons_per_atom": 9.5, "centre_eV": -2.83, "lower_mark_eV": -4.1, "upper_mark_eV": -1.3}, "As 4s": {"electrons_per_atom": 1.7, "centre_eV": -10.67, "lower_mark_eV": -12.2, "upper_mark_eV": -7.0}, "As 4p": {"electrons_per_atom": 4.2, "centre_eV": -2.56, "lower_mark_eV": -4.7, "upper_mark_eV": -0.5}}, "states_at_the_fermi_level_per_eV_per_atom": 0.27, "mean_states_per_eV_per_atom_in_ranges_from_the_fermi_level": {"−1.5 to 0 eV": 0.65, "−0.3 to 0 eV": 0.52, "0 to 0.3 eV": 0.16, "0 to 1.5 eV": 0.18}, "shares_at_the_fermi_level_percent": {"As 4p": 50, "Pd 4d": 25, "Sr 4d": 20, "As 4s": 1, "the rest": 4}, "states_at_the_fermi_level_per_eV_per_atom_of_its_element": {"Sr 4d": 0.14, "Pd 4d": 0.27, "As 4s": 0.007, "As 4p": 0.37}}, "ground_state": {"method": "r²SCAN+rVV10", "program": "our DFT code", "energy_above_hull_meV_per_atom": 25, "magnetic_order": "none"}, "notes_on_the_results": {"notes": ["Within 1.5 eV of the Fermi level the density of states, per eV and atom and averaged over about 0.1 eV, is highest (0.89) at −1.05 eV. Within 1.5 eV of the Fermi level it is lowest (0.079) at +1.00 eV."]}, "run_times": {"this_property": ["Our DFT code, r²SCAN+rVV10 single point with density of states, 2 runs (16 atoms, 243 k-points, 1,280-point k-mesh for the density of states): 1.7 to 2.2 min each on 16 vCPUs (Intel Xeon).", "Of these, the runs added for the analysis of the shells (methods run: r²SCAN+rVV10) used 27 vCPU-minutes.", "Of these, the runs added for the analysis of the Fermi level (methods run: r²SCAN+rVV10) used 35 vCPU-minutes.", "A calculation may also rest on runs that weren't added for it."]}}